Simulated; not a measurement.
{"formula": "LiBi(BO3)2", "space_group": "R-3", "property": "orbital make-up of the electronic states", "method": {"name": "r²SCAN, with Löwdin's projections of the states", "program": "our DFT code", "known_error": "In our tests on 61 crystals, our DFT code and VASP agreed within 0.05 eV on a centre and 1 point on a share nine times in ten, but another choice of orbitals often changes a share by 10 to 60% of itself, and typically moves a centre by 0.1 eV, or by 0.3 for an early metal's d and 0.7 for a metal's p."}, "notes": ["Our DFT code projects the states on free atoms' orbitals, made orthogonal by Löwdin's method, and our own script averages over energy, so counts and shares are approximate.", "A shell's centre is the mean energy of the middle 80% of its filled states, over all its element's atoms, and its marks are the means around their 10% and 90% points. Its count includes its share of the bonds, so a formally empty shell has one too.", "What a shell has below the lowest energy that is counted, as in the 2s bands of N, O and F, is left out, so its count can be short.", "Energies are from the valence-band top, and states are counted down to −12 eV, or −17 for Bi 6s. A shell may have gaps between its marks, so its centre is a mean and needn't be a level. Weight in a distant band can pull a mark far out, and the centre too.", "The shares of the highest filled and the lowest empty state are means over any states that are degenerate with them. Those within 0.3 eV can differ, since a flatter band nearby can outweigh that state.", "The rest of the states lies in shells that aren't named, such as most elements' outer s, or in no orbital, as between the atoms. Most metals' empty p shells aren't projected on, so their neighbours' counts and shares take in part of that weight.", "These states are calculated without spin–orbit coupling, which would split Bi 6p.", "The remaining notes are on the crystal's structure and ground state.", "The gap in r²SCAN is typically 20 to 30% too narrow, by our tests."], "caution": "The crystal's structure or ground state is in some doubt; see the notes after the results.", "structure": {"cell": {"a": 4.799, "c": 15.328}, "sites": [["Li", "3a", 0, 0, 0], ["Bi", "3b", 0, 0, 0.5], ["B", "6c", 0, 0, 0.2461], ["O", "18f", -0.001, 0.2861, 0.7529]], "relaxed_in": "r²SCAN", "starting_structure": "a calculated one from the Alexandria database"}, "values": {"filled_shells": {"Bi 6s": {"electrons_per_atom": 1.1, "centre_eV": -9.39, "lower_mark_eV": -9.8, "upper_mark_eV": -5.0}, "Bi 6p": {"electrons_per_atom": 1.1, "centre_eV": -4.8, "lower_mark_eV": -6.4, "upper_mark_eV": -1.8}, "B 2p": {"electrons_per_atom": 1.0, "centre_eV": -4.15, "lower_mark_eV": -6.0, "upper_mark_eV": -2.1}, "O 2p": {"electrons_per_atom": 4.9, "centre_eV": -2.57, "lower_mark_eV": -5.9, "upper_mark_eV": -0.4}}, "shares_within_0.3_eV_of_the_valence_band_top_percent": {"O 2p": 97, "B 2p": 1, "the rest": 2}, "shares_within_0.3_eV_of_the_conduction_band_bottom_percent": {"O 2p": 55, "Bi 6s": 29, "B 2p": 3, "the rest": 12}, "shares_of_the_highest_filled_state_percent": {"O 2p": 98, "B 2p": 1, "the rest": 1}, "shares_of_the_lowest_empty_state_percent": {"O 2p": 52, "Bi 6s": 33, "B 2p": 5, "the rest": 10}}, "ground_state": {"method": "r²SCAN", "program": "our DFT code", "energy_above_hull_meV_per_atom": 60, "magnetic_order": "none"}, "notes_on_the_results": {"notes": ["The remaining notes are on the crystal's structure and ground state.", "Learned potentials relaxed some other structures of this formula and put them higher, and DFT didn't calculate them, so one may still be lower."]}, "run_times": {"this_property": ["Our DFT code, r²SCAN single point with density of states (10 atoms, 6×6×6 k-mesh, 14×14×14 k-mesh for the density of states): 16 s on 16 vCPUs (Intel Xeon)."]}}